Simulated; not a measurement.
{"material": "amorphous La₀.₉Sr₀.₁O₁.₄₅ on GaN", "family": "amorphous insulators on GaN and silicon carbide", "design": {"channel": "GaN", "host": "La", "guest": "Sr", "share": 0.1, "nitrogen": 0}, "what": "one cell of amorphous La₀.₉Sr₀.₁O₁.₄₅", "formula": "La34Sr4O55", "method": "Quenched from the melt with the learned potential PET-MAD, which also gave the vibrations, and relaxed with its cell in r²SCAN (our DFT code). The gap with vibrations is from one snapshot, so its difference from the gap at rest is noisy. A gap is at Γ. It passes over one filled level for every 20 anions, and up to as many empty ones that are spread over fewer than ten atoms. The optical permittivity is from r²SCAN in VASP.", "check_against_measurements": {"summary": "Barriers for holes were compared with 18 photoemission values from three groups, mostly of simple oxides on GaN. A change of insulator within one group's values was 0.63 eV off, against 1.03 eV for predicting no change, but among the metal oxides alone it was hardly better than predicting no change. Barriers for electrons failed the same check (1.6 eV off, no better than no change), and oxynitrides, the interface's own dipole and the other properties are unchecked.", "properties": {"barrier for holes": {"bar": "missed, with an error in a change of 0.63 eV, where 0.5 was allowed and predicting no change gives 1.03", "least_change_taken_as_resolved": "0.65 eV"}}, "failed": {"barrier for electrons": "an error in a change of 1.63 eV, against a bar of 0.50 and 1.60 for predicting no change"}}, "known_limit": "Against 12 measured cases on GaN and SiC, ten of this method's conduction edges were within about 0.8 eV, as often high as low. MgO's was about 3 eV too low, and that of an oxide of Al and Ti 1.5 eV too high. So a change in the barrier for electrons between insulators was no better than predicting none.", "caveats": ["By our own rule, a cell is partly crystallised if its cations' strongest Bragg peak is over half a perfect crystal's. Glassy ones have 0.15 to 0.4 of it, and some lie between.", "The hybrid's gaps of these glasses can miss those of real films by about 2 eV either way. Silica's is 9.9 eV against a measured 8.9 (Afanas'ev and Stesmans, 2000), and MgO's barriers on GaN are 2.3 eV for holes and 0.1 for electrons, against a measured 1.2 and 2.8 (Supardan and colleagues, 2019)."], "quench_ps": 13.8, "partly_crystallised": false, "density_g_cm3": 5.917, "optical_permittivity_zz": 4.128, "gap_ev": {"r2scan": 3.681, "hse06": 4.643, "dielectric_dependent_pbe0": 5.31, "dielectric_dependent_pbe0_with_vibrations": 5.009}, "cations": {"La": {"anions_around": 6.029, "median_bond_angstrom": 2.444}, "Sr": {"anions_around": 5.5, "median_bond_angstrom": 2.484}}, "largest_force_left_ev_angstrom": 0.024, "structure_from_learned_potential": {"lattice_angstrom": [[11.885, 0.0, 0.0], [0.0, 11.885, 0.0], [0.0, 0.0, 11.885]], "sites_fractional": [["La", 0.8894, 0.2642, 0.947], ["Sr", 0.9205, 0.2719, 0.23], ["La", 0.3523, 0.0709, 0.7103], ["La", 0.4008, 0.4495, 0.5804], ["O", 0.4549, 0.5156, 0.2124], ["La", 0.6671, 0.0195, 0.7497], ["La", 0.3457, 0.0134, 0.234], ["La", 0.6553, 0.3454, 0.7606], ["O", 0.8965, 0.4513, 0.1132], ["La", 0.0949, 0.4616, 0.0549], ["O", 0.5587, 0.3742, 0.9417], ["O", 0.7973, 0.4357, 0.8568], ["La", 0.5753, 0.181, 0.0128], ["Sr", 0.5244, 0.9037, 0.5], ["O", 0.1232, 0.74, 0.5955], ["O", 0.5144, 0.6108, 0.6594], ["O", 0.8049, 0.671, 0.9413], ["La", 0.1803, 0.7858, 0.1726], ["O", 0.5249, 0.0701, 0.6158], ["Sr", 0.8976, 0.5841, 0.2859], ["La", 0.6384, 0.7133, 0.8008], ["O", 0.5139, 0.39, 0.4336], ["La", 0.152, 0.2244, 0.4396], ["O", 0.6683, 0.8853, 0.8977], ["O", 0.3532, 0.8801, 0.6221], ["La", 0.453, 0.8998, 0.9743], ["La", 0.3313, 0.7019, 0.6856], ["O", 0.3684, 0.2055, 0.0373], ["La", 0.3739, 0.328, 0.1941], ["La", 0.0481, 0.0629, 0.7087], ["O", 0.0359, 0.4252, 0.878], ["La", 0.9238, 0.8082, 0.6177], ["O", 0.5342, 0.9888, 0.1377], ["La", 0.8695, 0.3785, 0.5192], ["O", 0.7557, 0.2698, 0.3719], ["O", 0.2297, 0.2224, 0.8096], ["La", 0.3696, 0.343, 0.8767], ["La", 0.1774, 0.1212, 0.9808], ["O", 0.7904, 0.6436, 0.6836], ["La", 0.7037, 0.0757, 0.2332], ["O", 0.7311, 0.2413, 0.6072], ["O", 0.6539, 0.8359, 0.6478], ["O", 0.7745, 0.1979, 0.0935], ["O", 0.0207, 0.852, 0.0839], ["O", 0.4874, 0.0553, 0.8654], ["O", 0.2097, 0.0872, 0.5652], ["O", 0.9984, 0.4956, 0.6279], ["O", 0.709, 0.1908, 0.8588], ["O", 0.1498, 0.9462, 0.2942], ["O", 0.3652, 0.7511, 0.8718], ["La", 0.9269, 0.5825, 0.8054], ["La", 0.6385, 0.4208, 0.2934], ["O", 0.2849, 0.4833, 0.7523], ["O", 0.6646, 0.0424, 0.4206], ["La", 0.4017, 0.6701, 0.3312], ["O", 0.0913, 0.6769, 0.3119], ["O", 0.3095, 0.6121, 0.4936], ["O", 0.4725, 0.3042, 0.6941], ["Sr", 0.1564, 0.8151, 0.9029], ["O", 0.9969, 0.1209, 0.882], ["O", 0.9733, 0.7892, 0.8174], ["O", 0.5744, 0.6656, 1.0], ["La", 0.6265, 0.766, 0.1748], ["O", 0.3614, 0.8719, 0.3677], ["O", 0.5738, 0.7379, 0.3687], ["O", 0.3941, 0.7553, 0.1489], ["O", 0.1957, 0.9907, 0.8151], ["O", 0.9982, 0.9493, 0.4986], ["O", 0.7819, 0.8851, 0.1723], ["O", 0.7126, 0.5976, 0.2015], ["O", 0.2936, 0.1893, 0.3104], ["O", 0.8561, 0.7494, 0.4346], ["La", 0.3852, 0.6056, 0.0231], ["La", 0.5781, 0.2083, 0.4923], ["O", 0.1815, 0.6457, 0.0326], ["O", 0.554, 0.2508, 0.2072], ["O", 0.8575, 0.9945, 0.6777], ["La", 0.8463, 0.091, 0.501], ["O", 0.8942, 0.0738, 0.3096], ["La", 0.118, 0.5697, 0.4791], ["La", 0.9512, 0.8914, 0.2979], ["La", 0.1258, 0.3666, 0.714], ["La", 0.6904, 0.6657, 0.5126], ["O", 0.0646, 0.2608, 0.0768], ["O", 0.2904, 0.4284, 0.0392], ["O", 0.7614, 0.5078, 0.4272], ["O", 0.2727, 0.9522, 0.0582], ["La", 0.1995, 0.8976, 0.4866], ["O", 0.0003, 0.2229, 0.5827], ["O", 0.0061, 0.4007, 0.3781], ["La", 0.8619, 0.8559, 0.9736], ["La", 0.7184, 0.5164, 0.024], ["O", 0.2166, 0.3788, 0.5293]]}, "structure_after_r2scan": {"lattice_angstrom": [[11.966, -0.564, -0.03], [-0.564, 11.65, -0.082], [-0.03, -0.082, 12.013]], "sites_fractional": [["La", 0.8821, 0.26, 0.9379], ["Sr", 0.9318, 0.3041, 0.2244], ["La", 0.3447, 0.0668, 0.7276], ["La", 0.3805, 0.4047, 0.5819], ["O", 0.4655, 0.5086, 0.23], ["La", 0.6588, 0.0417, 0.7585], ["La", 0.359, 0.0195, 0.2506], ["La", 0.6312, 0.367, 0.7665], ["O", 0.9317, 0.4926, 0.1202], ["La", 0.1026, 0.481, 0.0315], ["O", 0.5426, 0.398, 0.9501], ["O", 0.7871, 0.4578, 0.8504], ["La", 0.5549, 0.2022, 0.0159], ["Sr", 0.5338, 0.8898, 0.5048], ["O", 0.0547, 0.716, 0.4803], ["O", 0.5305, 0.5246, 0.6989], ["O", 0.8422, 0.7005, 0.9257], ["La", 0.186, 0.7883, 0.1377], ["O", 0.5138, 0.0552, 0.6215], ["Sr", 0.923, 0.6047, 0.3035], ["La", 0.6556, 0.7139, 0.8236], ["O", 0.5485, 0.403, 0.4757], ["La", 0.1319, 0.1715, 0.445], ["O", 0.6779, 0.899, 0.8908], ["O", 0.2975, 0.8405, 0.6651], ["La", 0.4762, 0.8929, 0.997], ["La", 0.386, 0.6743, 0.7008], ["O", 0.3484, 0.2129, 0.0382], ["La", 0.354, 0.3291, 0.1966], ["La", 0.0271, 0.0241, 0.7126], ["O", 0.0153, 0.4256, 0.8655], ["La", 0.8956, 0.7891, 0.5525], ["O", 0.5419, 0.0194, 0.1399], ["La", 0.8599, 0.3848, 0.5168], ["O", 0.7461, 0.2745, 0.3691], ["O", 0.1979, 0.2226, 0.8249], ["La", 0.3461, 0.3497, 0.8798], ["La", 0.1575, 0.0999, 0.9954], ["O", 0.7803, 0.6484, 0.674], ["La", 0.7012, 0.1069, 0.2308], ["O", 0.7167, 0.2366, 0.6149], ["O", 0.5647, 0.7631, 0.656], ["O", 0.7648, 0.2483, 0.097], ["O", 0.0358, 0.9172, 0.0834], ["O", 0.4844, 0.0482, 0.8766], ["O", 0.2078, 0.0647, 0.5828], ["O", 0.0024, 0.4942, 0.6241], ["O", 0.6918, 0.2067, 0.8673], ["O", 0.1685, 0.9425, 0.3013], ["O", 0.4468, 0.7173, 0.8831], ["La", 0.9302, 0.5944, 0.7832], ["La", 0.6368, 0.4261, 0.2999], ["O", 0.2779, 0.4748, 0.7408], ["O", 0.6544, 0.0399, 0.4099], ["La", 0.3867, 0.6709, 0.3267], ["O", 0.1893, 0.6369, 0.2848], ["O", 0.3425, 0.5922, 0.5103], ["O", 0.4397, 0.2721, 0.7132], ["Sr", 0.1716, 0.7967, 0.8265], ["O", 0.9387, 0.0759, 0.885], ["O", 0.0046, 0.8146, 0.7217], ["O", 0.632, 0.6849, 0.0406], ["La", 0.6868, 0.7685, 0.2336], ["O", 0.3712, 0.8751, 0.3859], ["O", 0.5789, 0.7205, 0.3904], ["O", 0.3938, 0.7481, 0.1421], ["O", 0.1771, 0.9913, 0.8363], ["O", 0.0004, 0.9649, 0.496], ["O", 0.7963, 0.9426, 0.1588], ["O", 0.7391, 0.5856, 0.2173], ["O", 0.2878, 0.1886, 0.3232], ["O", 0.85, 0.794, 0.3448], ["La", 0.4514, 0.5911, 0.0422], ["La", 0.5742, 0.1991, 0.4957], ["O", 0.1391, 0.6732, 0.9851], ["O", 0.5319, 0.2565, 0.219], ["O", 0.8091, 0.9645, 0.6426], ["La", 0.8398, 0.0903, 0.5025], ["O", 0.9479, 0.1304, 0.3334], ["La", 0.1365, 0.5424, 0.4664], ["La", 0.9728, 0.9457, 0.2739], ["La", 0.104, 0.3497, 0.709], ["La", 0.6305, 0.6047, 0.5419], ["O", 0.0464, 0.2607, 0.0608], ["O", 0.2947, 0.4495, 0.0448], ["O", 0.7775, 0.5311, 0.4436], ["O", 0.2942, 0.9519, 0.0743], ["La", 0.1954, 0.8733, 0.4906], ["O", 0.9863, 0.2051, 0.6008], ["O", 0.9938, 0.4256, 0.3807], ["La", 0.8673, 0.902, 0.9797], ["La", 0.767, 0.5395, 0.032], ["O", 0.1966, 0.3515, 0.5243]]}, "run_times": ["r²SCAN and HSE06 on the channel's crystal in our DFT code (4 atoms): 11 s on 16 vCPUs (Intel Xeon).", "melt, quench and vibrations of the glass with PET-MAD, 6 runs (93 atoms): 1,514 to 1,642 s each on 4 vCPUs (AMD EPYC).", "r²SCAN relaxation of the glass in our DFT code, 6 runs (93 atoms): 165 to 1,077 s each on 16 vCPUs (AMD EPYC, Intel Xeon).", "levels of the glass in our DFT code, once with HSE06 and twice with dielectric-dependent PBE0, 6 runs (93 atoms): 235 to 712 s each on 16 vCPUs (AMD EPYC, Intel Xeon).", "melt and quench of the insulator on the channel with PET-MAD, 10 runs (275 atoms): 973 to 1,968 s each on 16 vCPUs (AMD EPYC).", "r²SCAN relaxation of the stack in our DFT code, 10 runs (365 atoms): 552 to 1,121 s each on 16 vCPUs (AMD EPYC, Intel Xeon)."]}